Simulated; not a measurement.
{"formula": "Li2Ca3PuO6", "space_group": "C2/m", "property": "band gap", "method": {"name": "HSE06, without phonons or spin–orbit coupling", "program": "dft", "known_error": "We have no test on such magnets, and in our tests on four magnetic dioxides of actinides HSE06 missed the measured gap by 0.3 eV on average."}, "notes": ["Whether the gap is direct is judged in the zone of the magnetic cell, which is twice as large as the crystal's primitive cell and folds its bands.", "Spin–orbit coupling, which is left out, splits a partly filled f shell, and may change this gap markedly.", "The remaining notes are on the crystal's structure and ground state.", "A partly filled 5f shell has several states in r²SCAN, and a calculation can end in one that is up to 0.1 eV per atom above the lowest, with another gap and another ranking of the magnetic orders.", "r²SCAN puts the filled 5f levels of plutonium too high and the empty ones too low, so the real gap may be much wider than r²SCAN's, as it was by 1.5 to 2 eV in our tests of three dioxides.", "r²SCAN can choose the wrong magnetic order, or give one to a crystal that really has none."], "caution": "The crystal's structure or ground state is in some doubt; see the notes after the results.", "values": {"band_gap_eV": 3.64, "gap_type": "direct", "least_direct_gap_eV": 3.64, "band_gap_with_spin_orbit_eV": null}, "structure": {"cell": {"a": 5.714, "b": 9.93, "c": 5.735, "beta": 108.74}, "sites": [["Li", "4g", 0, 0.1639, 0], ["Ca", "2c", 0, 0, 0.5], ["Ca", "4h", 0, 0.3251, 0.5], ["Pu", "2b", 0, 0.5, 0], ["O", "4i", 0.2668, 0, 0.2467], ["O", "8j", 0.2434, 0.3415, 0.2459]], "relaxed_in": "r²SCAN", "starting_structure": "a calculated one from the Alexandria database"}, "ground_state": {"method": "r²SCAN", "program": "dft", "energy_above_hull_meV_per_atom": 65, "band_gap_eV": 1.29, "band_gap_with_spin_orbit_eV": 1.28, "magnetic_order": "antiferromagnetic"}, "notes_on_the_results": {"notes": ["HSE06 with spin–orbit coupling isn't set up here for magnets. The change that the coupling makes in r²SCAN would leave a gap of 3.62 eV, but what it does to this partly filled shell there needn't hold in HSE06.", "The remaining notes are on the crystal's structure and ground state.", "The ground state's moments on plutonium are the spins alone, without the orbital moments that spin–orbit coupling brings. The real moments on plutonium, and their order, may be quite different, or they may vanish."]}, "run_times": {"this_property": ["HSE06 single point with band energies, 2 runs (24 atoms, 30 k-points, bands at 5 k-points, spin-polarised): 8.6 to 9.2 min each on 16 vCPUs (Intel Xeon).", "PBEsol+U single point, 2 runs (24 atoms, 8 k-points, spin-polarised): 12 to 26 s each on 4 vCPUs (Intel Xeon).", "PBEsol+U search for the lowest filling of the orbitals (24 atoms, 8 k-points, spin-polarised, light settings): 47 s on 4 vCPUs (Intel Xeon).", "Together these used 4.8 vCPU-hours."]}}